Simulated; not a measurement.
{"step": "Ta(N(CH3)2)(NH2)* → Ta(HN(CH3)2)(NH)*", "face": "ε-TaN(10-11)", "about": "Part of a network of reactions for the thermal atomic layer deposition of TaN on itself. The slab was cut from the crystal at rev-vdW-DF2's lattice (a = 5.210, c = 2.913 Å), and is 9.2 Å thick, with its lowest 58% of atoms held and N outermost. In rev-vdW-DF2 it had the lowest surface energy of 12 endings with the film's own formula, of 4 low-index faces that aren't polar, each in its smallest cell. In rev-vdW-DF2's tests of this slab with Cl, CO and an adatom, a finer k-mesh than the energies' moved an energy of adsorption by up to 0.02 eV (0.7%), a wider cell (where the site was the same) by 0.006 eV (0.3%), and more held layers by 0.03 eV (1.1%), where the percentages are of those energies' mean size. Vibrations are taken on a rigid slab, so by the reduced mass the stretch of a bond to one of its N, other than H's, can be a quarter or more too low. The film is taken to be this form of the crystal, though it may grow in another, or be amorphous.", "method": "Plane-wave PAW DFT in our DFT code. rev-vdW-DF2 made the structures and vibrations, from starts that learned potentials proposed, and r²SCAN+rVV10, optB88-vdW and RPBE are single points on those structures. optB88-vdW is close kin to rev-vdW-DF2, so their agreement shows little, and RPBE has no dispersion, so it binds large fragments too weakly. A star marks what is adsorbed. Each fragment is alone in its cell on a clean face, where a film that grows is crowded and rough. Energies are electronic, with no zero-point energy unless they say so. The slab is Ta48N48, with its lowest 56 atoms held, in a cell of 1.12 nm² by 27.5 Å, with a dipole correction. Its k-mesh is 2×2 shifted for structures and 3×3 shifted for energies, which are extrapolated from a Gaussian smearing of 0.2 eV. Each energy had a search for lower electronic states. rev-vdW-DF2's also tested for a magnet, and the other methods have spin only where it found one. Wavenumbers are with the slab held still, so by the reduced mass the stretch of a bond to one of its atoms is too low, by up to about half where that atom is much the lighter. Reactants and products are each at their lowest found, and apart, from runs that aren't among those timed here. Atoms count as bonded within 1.22 times the sum of their covalent radii plus 0.1 Å, and hollows of different stacking aren't told apart.", "search": "The learned potential PET-MAD began 18 scans and 40 guesses with the bonds half made, and refined the lowest, which it also tried at 24 other places. Another learned potential climbed from 32 copies of the lowest tops. DFT tried 1 of the lowest paths, and a lower one may exist. Moves between sites and conformers are taken to be faster than the step. One calculator jumped between all these structures, which is the likely cause of any warning on its trajectory's energy.", "known_errors": ["Against 15 barriers of small molecules on Ru, Rh, Ir and NiAl, derived from measurements (three are those of functionals that match molecular beams, one of them RPBE), the mean absolute error was 0.41 eV (46% of the mean size) in rev-vdW-DF2, 0.50 (55%) in r²SCAN+rVV10, 0.35 (39%) in optB88-vdW and 0.16 (18%) in RPBE. On average rev-vdW-DF2 put the 7 from the gas 0.56 eV (77%) too low, the 5 splittings on the surface 0.29 eV (31%) too low and the 3 recombinations 0.28 eV (22%) too high. In rev-vdW-DF2, 29 differences between them of over 0.2 eV (0.87 on average) were 58% off, and 86% had the right sign. So rev-vdW-DF2 missed our pass mark (0.2 eV and 25%, with differences under 50% off and 85% right in sign). RPBE met it. Trends between faces are barely tested. No measured case had a halogen, a precursor or a large ligand, or was on Mo or a silicide.", "In all 26 whole reactions that were checked against tabulated enthalpies (of metal halides, carbonyls and RuO₄), all four methods put the way from the gaseous precursor to the film too far uphill, by a mean 1.6 to 1.9 eV a molecule (47% to 57% of the mean size). Their spread doesn't show this error, and how it's shared among the steps is unknown.", "A random 162 steps were searched again on PET-MAD alone, about three times as hard and from another seed. In rev-vdW-DF2 its top was over 0.1 eV lower (about 14% of a typical barrier) in 24, and that much higher in 11. Only 10 of the lower ones were converged saddles that lead to the products, and those were at most 0.5 eV lower.", "As a test of the program alone, VASP made r²SCAN+rVV10 single points on the same structures for 1099 steps of smaller fragments without spin. Its barriers differed from our DFT code's by a mean 0.004 eV (0.6% of their mean size), and by at most 0.03."], "outcome": "The top is a saddle that was converged on DFT's forces, with a negative curvature along its mode. DFT relaxations from its two sides gave the structures before and after it. Those could stop at 0.05 eV/Å, so either may be a shelf and no true minimum.", "top_above_the_reactants_eV": {"rev-vdW-DF2": 1.6, "r²SCAN+rVV10": 1.64, "optB88-vdW": 1.7, "RPBE": 1.49, "range": "0.21 eV, 13% of their mean size (0.10 eV without RPBE)"}, "reaction_energy_eV": {"rev-vdW-DF2": 0.3, "r²SCAN+rVV10": 0.26, "optB88-vdW": 0.3, "RPBE": 0.19, "range": "0.11 eV, 42% of their mean size (0.04 eV without RPBE)", "signs": "agree"}, "rates": {"about": "By transition-state theory, at kT/h over the highest in free energy of the top and the two sides, with no tunnelling, diffusion or count of equivalent paths. Where two fragments meet, a constant is per site, and is to be multiplied by both coverages. The adsorbate's atoms vibrate harmonically on a rigid slab, with imaginary modes and those under 50 cm⁻¹ raised to that, which understates the entropy of what is loosely bound.", "°C": [200, 300, 400], "forward": {"rev-vdW-DF2_zero_point_change_to_the_top_eV": -0.13, "rev-vdW-DF2_prefactor_over_the_top_at_300_°C_per_s": "3.4e+13", "log10_rate_constant_per_s": {"rev-vdW-DF2": [-2.2, 0.6, 2.6], "r²SCAN+rVV10": [-2.5, 0.3, 2.3], "optB88-vdW": [-3.2, -0.2, 1.9], "RPBE": [-1.0, 1.6, 3.4], "range": [2.2, 1.8, 1.5], "range_without_RPBE": [1.0, 0.8, 0.7]}}, "backward": {"rev-vdW-DF2_zero_point_change_to_the_top_eV": -0.16, "rev-vdW-DF2_prefactor_over_the_top_at_300_°C_per_s": "9.0e+12", "log10_rate_constant_per_s": {"rev-vdW-DF2": [0.7, 2.9, 4.5], "r²SCAN+rVV10": [-0.1, 2.2, 3.9], "optB88-vdW": [-0.3, 2.0, 3.7], "RPBE": [0.7, 2.9, 4.5], "range": [1.0, 0.9, 0.8], "range_without_RPBE": [1.0, 0.9, 0.8]}}}, "in_rev-vdW-DF2": {"apart": {"Ta(N(CH3)2)(NH2)*": "Ta to 1 N and 4 Ta; N to 1 Ta (×2)", "Ta(HN(CH3)2)(NH)*": "Ta to 1 N and 4 Ta; N to 2 Ta"}, "along_the_path": {"before": {"eV_against_the_top_on_the_structures_mesh": -1.07, "parting_N11–H12_Å": 1.04, "forming_N6–H12_Å": 3.58, "bonded": "Ta to 2 N and 4 Ta; N to 2 Ta"}, "top": {"eV_against_the_top_on_the_structures_mesh": 0.0, "parting_N11–H12_Å": 1.33, "forming_N6–H12_Å": 1.36, "bonded": "Ta to 2 N and 4 Ta; N to 2 Ta"}, "after": {"eV_against_the_top_on_the_structures_mesh": -0.72, "parting_N11–H12_Å": 2.73, "forming_N6–H12_Å": 1.03, "bonded": "Ta to 2 N and 4 Ta; N to 2 Ta"}}, "at_the_top": {"bonds_to_the_slab_Å": {"Ta1–N(s)": [2.0, 2.03], "Ta1–Ta(s)": [2.82, 2.84, 3.08, 3.43], "N11–Ta(s)": [2.16, 2.29]}, "own_bonds_Å": {"Ta1–N6": 2.14, "C2–N6": 1.47, "N6–C7": 1.47, "Ta1–N11": 2.45, "Ta1–H12": 2.17, "N11–H12": 1.33}, "bader_charge_e": 0.26, "bader_charges_e": {"Ta1": 1.41, "C2": 0.33, "N6": -1.16, "C7": 0.32, "N11": -1.4}, "work_function_eV": {"clean": 4.28, "with_it": 3.44}, "d_band_centre_of_the_bonded_atoms_when_clean_eV": 0.92, "largest_move_of_a_slab_atom_Å": 0.19, "wavenumbers_cm-1": "1401i 51 67 85 113 131 163 176 191 216 251 286 346 397 475 552 723 840 910 1036 1067 1119 1122 1226 1391 1416 1421 1431 1440 1461 1483 1521 2888 2891 2941 2948 2966 3001 3189", "structure_Å": "Ta1 0.00 0.00 0.97; C2 0.30 2.21 3.30; H3 -0.36 2.90 3.86; H4 1.09 1.86 3.99; H5 0.78 2.77 2.48; N6 -0.46 1.08 2.76; C7 -1.18 0.34 3.80; H8 -0.49 -0.11 4.53; H9 -1.77 -0.48 3.35; H10 -1.88 1.00 4.35; N11 -2.09 1.27 0.71; H12 -1.37 1.45 1.82; H13 -2.83 0.61 1.02; Ta(s) -1.70 0.19 -1.27; Ta(s) 0.30 2.86 -0.89; Ta(s) 0.34 -2.46 -0.85; N(s) 0.34 0.81 -0.86; Ta(s) 2.44 0.14 -0.47; N(s) -1.19 -1.41 0.18; Ta(s) -2.90 2.85 -0.50"}}, "run_times": ["a search for a fragment's poses with the learned potential PET-MAD (109 atoms): 895 s on 16 vCPUs (AMD EPYC).", "a search for a step's saddles with the learned potential PET-MAD (109 atoms): 2,104 s on 16 vCPUs (Intel Xeon).", "rev-vdW-DF2 search for a saddle and its ends in our DFT code, with the learned potential PET-MAD choosing the steps (109 atoms): 2,738 s on 16 vCPUs (Intel Xeon).", "rev-vdW-DF2 relaxation of a slab in our DFT code (96 atoms): 72 s on 16 vCPUs (AMD EPYC).", "rev-vdW-DF2 single point on a slab in our DFT code, with a search for lower electronic states, 3 runs (96 to 109 atoms): 88 to 845 s each on 16 vCPUs (AMD EPYC, Intel Xeon).", "r²SCAN+rVV10 single point on a slab in our DFT code, with a search for lower electronic states, 2 runs (96 to 109 atoms): 280 to 1,294 s each on 16 vCPUs (AMD EPYC, Intel Xeon).", "optB88-vdW single point on a slab in our DFT code, with a search for lower electronic states, 2 runs (96 to 109 atoms): 127 s each on 16 vCPUs (AMD EPYC, Intel Xeon).", "RPBE single point on a slab in our DFT code, with a search for lower electronic states, 2 runs (96 to 109 atoms): 103 to 136 s each on 16 vCPUs (AMD EPYC, Intel Xeon).", "searches for saddles and their ends with a learned potential, and not DFT (109 atoms): 30 s on one shared H100.", "rev-vdW-DF2 force constants of an adsorbate by finite differences in our DFT code, 3 runs (109 atoms): 975 to 1,592 s each on 16 vCPUs (AMD EPYC, Intel Xeon)."]}